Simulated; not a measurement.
{"formula": "Sr2ZrTiO6", "space_group": "I4/m", "property": "infrared spectrum", "method": {"name": "r²SCAN, from the harmonic vibrations at Γ and the Born charges", "program": "dft", "known_error": "In our tests of r²SCAN on 200 measured infrared and Raman lines of 41 crystals, half of the frequencies were within 1.6% and nine in ten within 7%, soft ones worst, but no intensity was compared with a measurement."}, "notes": ["By symmetry, the optical modes are 3Ag + 3Bg + 3Eg, seen in Raman spectra alone; 4Au + 5Eu, seen in infrared spectra alone; and Bu, seen in neither.", "Only a few kinds of bond are examined in naming a mode's motion, so it may also stretch others.", "The lines are at their harmonic, transverse frequencies, and a negative one is imaginary. Stability away from Γ wasn't calculated. Intensities are areas, averaged over directions and for a mole of the formula as it's written. A relative one has the largest as 100, and is null where symmetry forbids the line. Brackets give the direction of the field that is absorbed. Only the main shares of the kinetic energy are given.", "The remaining notes are on the crystal's structure and ground state.", "In a wide-gap oxide of Ti, V, Nb, Ta, Mo or W, the gap in r²SCAN is typically 0 to 15% below the measured edge of absorption, by our tests."], "caution": "Some of these results are doubtful; see the notes after them.", "structure": {"cell": {"a": 5.642, "c": 8.105}, "sites": [["Sr", "4d", 0, 0.5, 0.25], ["Zr", "2a", 0, 0, 0], ["Ti", "2b", 0, 0, 0.5], ["O", "4e", 0, 0, 0.2571], ["O", "8h", 0.2148, 0.3005, 0]], "relaxed_in": "r²SCAN", "starting_structure": "a calculated one from the Materials Project"}, "values": {"infrared_active_lines": 9, "strongest_line_cm-1": 183, "its_intensity_km_per_mol": 3985, "total_intensity_km_per_mol": 16400, "highest_polar_longitudinal_frequency_cm-1": 750, "lines": [{"frequency_cm-1": -31, "symmetry": "Eg", "relative_intensity": null, "raman_active": true, "kinetic_energy": "O 92%"}, {"frequency_cm-1": 118, "symmetry": "Eu (⊥ c)", "relative_intensity": 91, "raman_active": false, "kinetic_energy": "O 56%, Sr 42%"}, {"frequency_cm-1": 135, "symmetry": "Eg", "relative_intensity": null, "raman_active": true, "kinetic_energy": "Sr 91%"}, {"frequency_cm-1": 143, "symmetry": "Bg", "relative_intensity": null, "raman_active": true, "kinetic_energy": "Sr 100%"}, {"frequency_cm-1": 161, "symmetry": "Au (∥ c)", "relative_intensity": 34, "raman_active": false, "kinetic_energy": "Sr 50%, O 45%"}, {"frequency_cm-1": 183, "symmetry": "Eu (⊥ c)", "relative_intensity": 100, "raman_active": false, "kinetic_energy": "Zr 43%, Ti 22%, O 20%"}, {"frequency_cm-1": 189, "symmetry": "Au (∥ c)", "relative_intensity": 71, "raman_active": false, "kinetic_energy": "Zr 39%, O 32%, Ti 21%"}, {"frequency_cm-1": 203, "symmetry": "Ag", "relative_intensity": null, "raman_active": true, "kinetic_energy": "O 100%"}, {"frequency_cm-1": 239, "symmetry": "Eu (⊥ c)", "relative_intensity": 6, "raman_active": false, "kinetic_energy": "O 97%"}, {"frequency_cm-1": 261, "symmetry": "Bu", "relative_intensity": null, "raman_active": false, "kinetic_energy": "O 100%"}, {"frequency_cm-1": 368, "symmetry": "Au (∥ c)", "relative_intensity": 5, "raman_active": false, "kinetic_energy": "Ti 65%, Zr 33%"}, {"frequency_cm-1": 372, "symmetry": "Eu (⊥ c)", "relative_intensity": 20, "raman_active": false, "kinetic_energy": "Ti 63%, Zr 32%"}, {"frequency_cm-1": 416, "symmetry": "Eg", "relative_intensity": null, "raman_active": true, "kinetic_energy": "O 99%"}, {"frequency_cm-1": 423, "symmetry": "Bg", "relative_intensity": null, "raman_active": true, "kinetic_energy": "O 100%"}, {"frequency_cm-1": 515, "symmetry": "Eu (⊥ c)", "relative_intensity": 56, "raman_active": false, "kinetic_energy": "O 98%", "motion": "stretches Zr–O and Ti–O"}, {"frequency_cm-1": 522, "symmetry": "Ag", "relative_intensity": null, "raman_active": true, "kinetic_energy": "O 100%", "motion": "stretches Zr–O and Ti–O"}, {"frequency_cm-1": 527, "symmetry": "Bg", "relative_intensity": null, "raman_active": true, "kinetic_energy": "O 100%", "motion": "stretches Zr–O and Ti–O"}, {"frequency_cm-1": 528, "symmetry": "Au (∥ c)", "relative_intensity": 29, "raman_active": false, "kinetic_energy": "O 98%", "motion": "stretches Zr–O and Ti–O"}, {"frequency_cm-1": 819, "symmetry": "Ag", "relative_intensity": null, "raman_active": true, "kinetic_energy": "O 100%", "motion": "stretches Zr–O and Ti–O"}]}, "ground_state": {"method": "r²SCAN", "program": "dft", "energy_above_hull_meV_per_atom": 14, "magnetic_order": "none"}, "notes_on_the_results": {"notes": ["The second strongest line, at 118 cm⁻¹, is 91% as strong as the strongest, so a small error could make them change places.", "The Born charges, as means over directions and each element's atoms, are 2.49 for Sr, 6.39 for Zr, 6.44 for Ti and −2.97 for O. A line's dipole needn't follow from the mean Born charges, since their principal values run from −5.12 to −1.87 for O."]}, "run_times": {"this_property": ["r²SCAN DFPT Γ-point phonons, permittivity and Born charges with their ground state (10 atoms, 4×4×4 k-mesh, further k-points of its own for the field's response): 15 s on 16 vCPUs (AMD EPYC)."]}}